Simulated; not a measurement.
{"formula": "Ti2Zn", "space_group": "Cmcm", "property": "plasma frequency and Fermi velocity", "method": {"name": "r²SCAN", "program": "The DFT code and BoltzTraP2 26.3.1", "known_error": "In our tests on 28 metals, its plasma frequencies missed the measured ones by 13% in the median and were mostly too high, most of all in the magnets Fe and FeSn, at 1.7 and 2.6 times the measured."}, "notes": ["BoltzTraP2 interpolated the bands from 375 irreducible k-points. The sums over the Fermi surface are at 300 K, without spin–orbit coupling. The plasma frequency is Drude's, unscreened. All electrons are taken to have one mean free path λ, which isn't calculated. Correlations that make electrons heavier are left out.", "These are the figures of the magnetic order that is given, and can change much with that order.", "The remaining notes are on the crystal's structure and ground state.", "r²SCAN can give a metal moments that are too large, or that the real one lacks, and can choose the wrong order."], "caution": "The crystal's structure or ground state is in some doubt; see the notes after the results.", "structure": {"cell": {"a": 3.245, "b": 13.608, "c": 4.371}, "sites": [["Ti", "4c", 0, 0.0818, 0.25], ["Ti", "4c", 0, 0.7577, 0.25], ["Zn", "4c", 0, 0.4163, 0.25]], "relaxed_in": "r²SCAN", "starting_structure": "a calculated one from the Open Quantum Materials Database"}, "values": {"plasma_frequency_eV": 2.84, "rms_fermi_velocity_1e5_m_per_s": 2.58, "resistivity_times_mean_free_path_1e-16_ohm_m2": 16.9, "lowest_plasma_frequency_eV": 1.4, "highest_plasma_frequency_eV": 3.76, "resistivity_times_mean_free_path_along_best_axis_1e-16_ohm_m2": 9.91, "resistivity_times_mean_free_path_along_worst_axis_1e-16_ohm_m2": 62.0, "spin_polarisation_of_current_percent": 21}, "ground_state": {"method": "r²SCAN", "program": "dft", "energy_above_hull_meV_per_atom": 50, "magnetic_order": "ferromagnetic"}, "notes_on_the_results": {"notes": ["The plasma frequency is 3.76 eV along a, 2.84 along c and 1.40 along b, with a root mean square of 2.84.", "The resistivity times λ is 9.91 × 10⁻¹⁶ Ω m² along a, 16.5 along c and 62.0 along b, with a harmonic mean of 16.9.", "The mean plasma frequency is 2.21 eV for the majority spin and 1.79 eV for the minority spin, which add in squares. In these sums the two spins have 0.40 and 0.34 states per eV and atom, with root-mean-square velocities of 2.73 and 2.40 × 10⁵ m/s. With one relaxation time, the current's spin polarisation is 21%, in favour of the majority spin.", "The remaining notes are on the crystal's structure and ground state.", "The crystal lies 50 meV per atom above another structure of this formula, one from the Materials Project in space group I4/mmm."]}, "run_times": {"this_property": ["r²SCAN single point with band energies, 3 runs (6 atoms, 960 k-points, spin-polarised): from 18 s (bands at 156 k-points) to 32 s (bands at 375 k-points) on 16 vCPUs (Intel Xeon), summing to 75 s.", "BoltzTraP2, band interpolation and Boltzmann transport, 2 runs (6 atoms, 12 bands): 5 s (375 irreducible k-points) and 6 s (156 irreducible k-points) on 4 vCPUs (AMD EPYC).", "Together these used 21 vCPU-minutes."]}}